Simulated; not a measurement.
{"formula": "Sr2TaO3N", "space_group": "Cmcm", "property": "vacancy", "of": {"defect": "N vacancy", "charge": 0}, "method": {"name": "r²SCAN supercell, relaxed in a fixed cell", "program": "dft", "known_error": "In 25 pure metals the vacancy's energy was 0.3 eV from the measured one on average and up to 1.1 eV off, and five vacancies other than O's in compounds with a gap were 0.2 to 1.1 eV too low; no alloy or metallic compound was checked, and of magnetic compounds only two oxides, whose O vacancies were 0.3 and 0.9 eV too high."}, "notes": ["It is in a supercell of 84 atoms that repeats every 11.4 Å.", "In the compound the chemical potential of N is at most its element's, and wherever it is lower, the vacancy costs less by as much.", "This functional tends to spread electrons that may really be localised, with a distortion and a deep level, and no starting structure was made to localise a single one.", "Only the neutral defect was calculated, though in a crystal with a gap a charged one may cost less.", "The values leave out spin–orbit coupling.", "The remaining notes are on the crystal's structure and ground state.", "The gap in r²SCAN is typically 20 to 30% too narrow, by our tests."], "caution": "Some of these results are doubtful; see the notes after them.", "structure": {"cell": {"a": 12.502, "b": 5.778, "c": 5.718}, "sites": [["Sr", "8g", 0.1444, 0.2299, 0.25], ["Ta", "4c", 0, 0.7319, 0.25], ["O", "4a", 0, 0, 0], ["O", "8g", 0.1604, 0.775, 0.25], ["N", "4b", 0, 0.5, 0]], "relaxed_in": "r²SCAN", "starting_structure": "a calculated one from the Open Quantum Materials Database"}, "values": {"formation_energy_with_its_atom_put_in_its_element_eV": 3.6, "the_same_with_no_atom_moved_eV": 4.2, "element_as": "N₂ molecules", "change_of_net_moment_muB": null}, "ground_state": {"method": "r²SCAN", "program": "dft", "energy_above_hull_meV_per_atom": 0, "magnetic_order": "none"}, "notes_on_the_results": {"notes": ["Relaxing moves the nearest atoms: 2 Ta by 0.02 Å outwards.", "It has no moment in this cell, where both spins share an odd number of electrons equally, though a lone vacancy would have at least one unpaired. The crystal's gap in r²SCAN is 1.39 eV, and the vacancy leaves 3.0 electrons in the conduction band or near it. Electrons or holes crowd the band of so small a cell, and an estimate of that, 0.31 eV, has been taken off the energy. Even so, the vacancy's energy can lie 0.5 eV from a lone one's.", "A learned potential (PET-OMat) gave DFT its first guess. It finds the crystal itself ready to distort, which may be its own error, so it didn't look for other minima, and one may be lower."]}, "run_times": {"this_property": ["The learned potential PET-OMat, relaxations of a supercell with a vacancy (83 atoms, 1 defect position): 58 s on 16 vCPUs (Intel Xeon).", "r²SCAN relaxation in a fixed cell, 2 runs (8 k-points): 45 s (84 atoms, 6 steps) and 47 s (83 atoms, 7 steps) on 16 vCPUs (Intel Xeon).", "r²SCAN single point, 4 runs (83 atoms): from 40 s (8 k-points) to 89 s (8 k-points, spin-polarised) on 16 vCPUs (Intel Xeon), summing to 4.3 min.", "r²SCAN single point, 2 runs (14 atoms): 9 s (48 k-points) and 21 s (96 k-points) on 4 vCPUs (Intel Xeon).", "Together these used 1.8 vCPU-hours.", "Its runs, timed or not, include those on the perfect crystal, but not any shared ones behind its element's energy."]}}